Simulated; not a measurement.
{"formula": "Mo2RuB2", "space_group": "Pnnm", "property": "dilute substitutional solute", "of": {"solute": "La"}, "method": {"name": "r²SCAN supercell, relaxed in a fixed cell and corrected for its strain", "program": "dft", "known_error": "In pure non-magnetic metals, plain r²SCAN missed 22 measured heats of solution by 0.13 eV on average and up to 0.5, 32 changes of volume by 0.6 Å³ and up to 3.8, with transition metals' the worst, and 18 bindings with a vacancy by 0.07 eV and up to 0.2, and all three heats at saturation were 0.3 to 0.7 eV too high; no compound was checked."}, "notes": ["One atom of La took the place of one of Mo or Ru or B in a supercell of 80 atoms that repeats every 9.7 Å, and the atoms were relaxed in the fixed cell. Each of five unlike sites was calculated.", "An element's sites are numbered in the order in which the structure lists them."], "structure": {"cell": {"a": 7.473, "b": 9.578, "c": 3.077}, "sites": [["Mo", "4g", 0.0775, 0.1389, 0], ["Mo", "4g", 0.3075, 0.8693, 0], ["Ru", "4g", 0.1187, 0.6069, 0], ["B", "4g", 0.3788, 0.2662, 0], ["B", "4g", 0.3857, 0.46, 0]], "relaxed_in": "r²SCAN", "starting_structure": "a calculated one from the Materials Project"}, "values": {"replaces": "Mo", "site": ["Mo", "4g", 0.3075, 0.8693, 0], "heat_of_solution_from_its_element_eV": 2.57, "chemical_potential_of_the_replaced_atom_for_that_heat_from_its_element_eV": -0.34, "heat_of_solution_at_saturation_eV": 4.37, "change_of_volume_Å3_per_solute_atom": 12.9}, "ground_state": {"method": "r²SCAN", "program": "dft", "energy_above_hull_meV_per_atom": 15, "magnetic_order": "none"}, "notes_on_the_results": {"notes": ["Its heat of solution on Mo2 is 2.57 eV, counted from double hcp La (space group P6_3/mmc). That is for the growth of the host that favours the solute most, with a chemical potential, counted from the element at 0 K, of −0.34 eV for Mo, in equilibrium with elemental Ru, solid MoB from the Materials Project and solid RuB (structure by analogy). The heat would be 4.31 eV on Mo1, 4.39 eV on Ru, 8.07 eV on B2 and 8.61 eV on B1, in the growth that favours each. So those differences needn't be site preferences. The La prefers the site of Mo2 to that of Ru by 1.81 eV where the host is grown poorest in Mo or Ru, and the site of Mo2 to that of Ru by 1.76 eV where it is poorest in B. At saturation the heat on Mo2 is 4.37 eV, with chemical potentials, counted from the elements at 0 K, of −1.74 eV for La and −0.28 eV for Mo, in equilibrium with elemental Ru, solid MoB from the Materials Project, solid MoRu₇ from our own calculations and solid La₂Ru₇B₈ (structure by analogy). That heat depends on how stable solid MoRu₇ and solid La₂Ru₇B₈ really are, for which only a predicted structure was used. The higher the heat at saturation, the less dissolves.", "With the La on Mo2, relaxing moves the nearest atoms: 5 B by 0.01 to 0.16 Å outwards. The La ends 0.45 Å off the site, and as nearest neighbours has 5 B at 2.55 to 2.66 Å, 4 Ru at 2.70 to 2.76 Å and 2 Mo at 2.99 Å. By the cell's stress and the host's bulk modulus, each atom of La would swell the crystal by 12.9 Å³, or 117% of a mean atom's volume. For the fixed cell's strain, 0.12 eV has been taken off its energy there. For a large misfit, larger cells changed the heats by up to 0.2 eV in our three tests, and may change them by more. This state has no moments, and no run started with one on the solute.", "On Mo1 the La would change the volume by +13.4 Å³, and has 7 B at 2.53 to 2.59 Å, 3 Ru at 2.74 to 2.87 Å and 2 Mo at 2.79 Å. On Ru it would change the volume by +12.9 Å³, and has 3 B at 2.52 to 2.63 Å, 1 Ru at 2.53 Å and 6 Mo at 2.74 to 2.98 Å. On B2 it would change the volume by +25.4 Å³, ends 1.35 Å off the site, and has 5 Mo at 2.47 to 2.82 Å, 2 B at 2.74 to 2.85 Å and 1 Ru at 2.80 Å. On B1 it would change the volume by +23.0 Å³, ends 0.64 Å off the site, and has 2 Ru at 2.33 to 2.43 Å, 5 Mo at 2.41 to 2.79 Å and 1 B at 2.57 Å.", "No site between the atoms was calculated. Each cell was relaxed again after the La had been pushed 0.3 Å off its place, so that no symmetry could hold it. That lowered the cell's energy by 0.40 eV for the lone La on B2 and 0.11 eV for the lone La on B1, and the results above are for those forms. A lower form may still have been missed. Zero-point motion and the entropy of vibrations are left out."]}, "run_times": {"this_property": ["Choice of a supercell: 2 s on 16 vCPUs (AMD EPYC).", "r²SCAN single point, 17 runs: from 19 s (20 atoms, 756 k-points) to 7.8 min (80 atoms, 189 k-points) on 16 vCPUs, summing to 47 min.", "r²SCAN relaxation in a fixed cell, 17 runs (80 atoms, 3×3×3 k-mesh): from 54 s (5 steps) to 3.6 min (11 steps) on 16 vCPUs, summing to 30 min.", "Together these used 21 vCPU-hours.", "Its runs, timed or not, include those on the perfect crystal, but not any shared ones behind its elements' energies and its competing phases."]}}